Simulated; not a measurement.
{"formula": "MnAu3Ga", "space_group": "Cmcm", "property": "orbital make-up of the electronic states", "method": {"name": "r²SCAN, with Löwdin's projections of the states", "program": "our DFT code", "known_error": "In our tests on 61 crystals, our DFT code and VASP agreed within 0.05 eV on a centre and 1 point on a share nine times in ten, but another choice of orbitals often changes a share by 10 to 60% of itself, and typically moves a centre by 0.1 eV, or by 0.3 for an early metal's d and 0.7 for a metal's p."}, "notes": ["Our DFT code projects the states on free atoms' orbitals, made orthogonal by Löwdin's method, and our own script averages over energy, so counts and shares are approximate.", "A shell's centre is the mean energy of the middle 80% of its filled states, over all its element's atoms, and its marks are the means around their 10% and 90% points. Its count includes its share of the bonds, so a formally empty shell has one too.", "Energies are from the Fermi level, and states are counted down to −12 eV, or −17 for Ga 4s and Ga 4p. A shell may have gaps between its marks, so its centre is a mean and needn't be a level. Weight in a distant band can pull a mark far out, and the centre too.", "Densities of states are of both spins, and are converged to about 5%, except beside narrow peaks and in dips. Those at the Fermi level are averaged over about 0.1 eV, so beside a steep edge they take in its tail.", "The rest of the states lies in shells that aren't named, such as most elements' outer s, or in no orbital, as between the atoms. Most metals' empty p shells aren't projected on, so their neighbours' counts and shares take in part of that weight.", "These states are calculated without spin–orbit coupling, which would split Au 5d.", "The remaining notes are on the crystal's structure and ground state.", "r²SCAN can give a metal moments that are too large, or that the real one lacks, and can choose the wrong order."], "values": {"filled_shells": {"Mn 3d": {"electrons_per_atom": 5.5, "centre_eV": -3.5, "lower_mark_eV": -5.7, "upper_mark_eV": -1.8}, "Au 5d": {"electrons_per_atom": 9.7, "centre_eV": -5.1, "lower_mark_eV": -6.7, "upper_mark_eV": -3.2}, "Ga 4s": {"electrons_per_atom": 1.4, "centre_eV": -6.98, "lower_mark_eV": -9.8, "upper_mark_eV": -1.4}, "Ga 4p": {"electrons_per_atom": 2.7, "centre_eV": -4.18, "lower_mark_eV": -7.6, "upper_mark_eV": -0.7}}, "states_at_the_fermi_level_per_eV_per_atom": 0.23, "mean_states_per_eV_per_atom_in_ranges_from_the_fermi_level": {"−1.5 to 0 eV": 0.3, "−0.3 to 0 eV": 0.24, "0 to 0.3 eV": 0.28, "0 to 1.5 eV": 0.38}, "shares_at_the_fermi_level_percent": {"Ga 4p": 24, "Mn 3d": 19, "Au 5d": 14, "Ga 4s": 7, "the rest": 35}, "states_at_the_fermi_level_per_eV_per_atom_of_its_element": {"Mn 3d": 0.22, "Au 5d": 0.054, "Ga 4s": 0.077, "Ga 4p": 0.28}}, "structure": {"cell": {"a": 4.826, "b": 14.362, "c": 4.82}, "sites": [["Mn", "4c", 0, 0.1495, 0.25], ["Au", "4c", 0, 0.5557, 0.25], ["Au", "4c", 0, 0.7502, 0.25], ["Au", "4c", 0, 0.9457, 0.25], ["Ga", "4c", 0, 0.354, 0.25]], "relaxed_in": "r²SCAN", "starting_structure": "a calculated one from the Alexandria database"}, "ground_state": {"method": "r²SCAN", "program": "our DFT code", "energy_above_hull_meV_per_atom": 56, "magnetic_order": "antiferromagnetic"}, "notes_on_the_results": {"notes": ["Within 1.5 eV of the Fermi level the density of states, per eV and atom and averaged over about 0.1 eV, is highest (0.80) at the upper end of that range. Within 1.5 eV of the Fermi level it is lowest (0.23) at the Fermi level."]}, "run_times": {"this_property": ["Our DFT code, r²SCAN single point with density of states (20 atoms, 192 k-points, 980-point k-mesh for the density of states, spin-polarised): 3.6 min on 16 vCPUs (Intel Xeon)."]}}